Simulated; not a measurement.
{"formula": "NaCuCdS2", "space_group": "P3m1", "property": "refractive index and optical absorption", "method": {"name": "r²SCAN by independent particles, moved to HSE06's gap, without excitons, local fields, phonons or spin–orbit coupling", "program": "dft", "known_error": "In our tests on 54 crystals with direct gaps over 1.2 eV, it missed the refractive index measured below the gap by 3% on average, while Abbe numbers were about a quarter too high, and absorption near the edge was often only half the measured."}, "notes": ["The onsets share the error of HSE06's gap. In our tests on 80 compounds of Cu or Ag, HSE06 missed the measured gap by 0.35 eV on average, and was usually too narrow.", "The remaining notes are on the crystal's structure and ground state.", "r²SCAN puts Cu's and Ag's filled d levels too high, so such a compound's gap is typically 0.6 to 1.1 eV too narrow, and can close."], "caution": "Some of these results are doubtful; see the notes after them.", "structure": {"cell": {"a": 3.956, "c": 7.386}, "sites": [["Na", "1a", 0, 0, 0], ["Cu", "1b", "1/3", "2/3", 0.2802], ["Cd", "1c", "2/3", "1/3", 0.605], ["S", "1b", "1/3", "2/3", 0.7616], ["S", "1c", "2/3", "1/3", 0.2609]], "relaxed_in": "r²SCAN", "starting_structure": "a calculated one, made by putting other elements into a structure from the Materials Project or the Crystallography Open Database and relaxing it with the learned potential PET-OMat"}, "values": {"refractive_index_at_long_wavelengths": 2.36, "electronic_permittivity": 5.57, "refractive_index_at_589_nm": 2.4, "refractive_index_at_589_nm_by_polarisation": {"across c": 2.41, "along c": 2.37}, "birefringence_at_long_wavelengths": 0.148, "birefringence_at_589_nm": 0.035, "abbe_number": null, "onset_of_direct_absorption_at_1_per_μm_eV": 1.25, "onset_above_band_gap_eV": 0.01, "onset_of_direct_absorption_at_10_per_μm_eV": 3.87, "direct_absorption_at_589_nm_per_μm": 2.6, "efficiency_of_an_ideal_solar_cell_0.5_μm_thick_by_direct_absorption_percent": 30.4}, "ground_state": {"method": "r²SCAN", "program": "dft", "energy_above_hull_meV_per_atom": 12, "magnetic_order": "none"}, "notes_on_the_results": {"notes": ["Every transition is moved up by 0.79 eV, which makes the least direct gap 1.23 eV, as in HSE06. That is also its band gap.", "The transition across r²SCAN's least direct gap, at Γ, is allowed: its Kane energy 2|p|²/m is 1.21 eV, as a mean over polarisations (1.8 across c and 0.00 along c). That is summed over the 2 transitions within about 0.03 eV of the lowest.", "Some polarisation reaches 1 per μm at 1.24 eV, and at 3.27 eV all of them do, a spread of 2.03 eV. By axis, it is first reached at 1.24 eV across c and 3.27 eV along c.", "Up to 8 eV, the mean ε₂, smoothed by 0.1 eV, has 5 peaks, of which the lowest in energy and the most prominent are 0.86 at 1.5 eV, 6.2 at 4.8 eV, 5.9 at 5.7 eV and 8.5 at 6.6 eV.", "Light of 589 nm lies above the direct gap, so the index there is the real part of a complex one, which we haven't tested and which can change fast with the wavelength. The mean index rises by 0.0587 from 656 to 486 nm, for an Abbe number of 23.8, which doesn't count, since the crystal absorbs at or near those wavelengths.", "Sunlight (AM1.5G) offers 38.3 mA/cm² above the band gap of 1.23 eV, of which a film 500 nm thick on a mirror, with no reflection at its front, absorbs 35.2. With only the radiative loss of a perfect absorber with that gap, a film's efficiency would be 30.4%. That is as uncertain as the absorption near the edge.", "The shift exceeds the gap that it corrects, so the strength of the absorption near the edge is uncertain.", "Spin–orbit coupling, which is left out, narrows the band gap by 0.05 eV, and may move the onsets by as much."]}, "run_times": {"this_property": ["HSE06 single point (5 atoms, 196 k-points): 12 s on 16 vCPUs (Intel Xeon).", "r²SCAN single point with independent-particle optics (5 atoms, 375 k-points, 50 bands, k·p interpolation between the k-points): 27 s on 4 vCPUs (Intel Xeon).", "r²SCAN single point with independent-particle optics (5 atoms, 375 k-points, 1 k-point for the optics, 7 empty bands): 14 s on 4 vCPUs (Intel Xeon).", "Together these used 5.9 vCPU-minutes."]}}